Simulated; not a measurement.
{"formula": "Al7S10", "space_group": "R32", "property": "Seebeck coefficient against doping and temperature", "of": {"carriers": "holes"}, "method": {"name": "Boltzmann equation at a constant relaxation time, on HSE06's bands with spin–orbit coupling, as our own script fitted them to its levels and r²SCAN's", "program": "The DFT code and BoltzTraP2 26.3.1", "known_error": "In our only tests with gaps over 1 eV in r²SCAN, on three oxides and TiCoSb, whose gaps reach 2.2 eV, it fell short of all 14 measured coefficients, typically by a third. Our checks add no k-points between the lines that a note describes, so a value can occasionally be off by several times what they show, above all where many bands cross near an edge, as in a supercell."}, "notes": ["Each mass is that of one parabolic band with as many holes and the same conductivity or Seebeck coefficient.", "The values without an axis are for grains of all orientations side by side.", "While one sign of carrier conducts, the coefficient depends on how the relaxation time changes with energy, and not on its length. The second set of values has scattering in proportion to the density of states, which in doped crystals missed measurements by more, nearly always falling short, and sometimes had the wrong sign.", "The highest power factor is sought among the dopings of 10¹⁷ to 10²¹ per cm³ that give the coefficient the carriers' own sign, and leave the Fermi level within 0.5 eV of the gap.", "Doping only moves the Fermi level in the static crystal's bands, which is crude at 10²¹ per cm³. Phonon drag and polarons are left out, and whether the crystal can be so doped or so heated isn't calculated.", "The remaining notes are on the crystal's structure and ground state.", "The gap in r²SCAN is typically 20 to 30% too narrow, by our tests."], "structure": {"cell": {"a": 12.859, "c": 16.184}, "sites": [["Al", "6c", 0, 0, 0.0795], ["Al", "18f", 0.0087, 0.5931, 0.7491], ["Al", "18f", 0.0771, 0.8832, 0.273], ["S", "6c", 0, 0, 0.3213], ["S", "9d", 0.4255, 0, 0], ["S", "9e", 0.8112, 0, 0.5], ["S", "18f", 0.0325, 0.5694, 0.387], ["S", "18f", 0.0694, 0.1884, 0.135]], "relaxed_in": "r²SCAN", "starting_structure": "a guess, made by putting other elements into another crystal's structure, and relaxing or resizing it with learned potentials"}, "values": {"net_doping_per_cm3": [1e+18, 1e+19, 1e+20, 1e+21], "seebeck_coefficient_microvolt_per_K": {"300 K": [698, 500, 300, 90], "600 K": [744, 546, 347, 150], "900 K": [772, 574, 375, 176]}, "seebeck_coefficient_with_scattering_by_density_of_states_microvolt_per_K": {"300 K": [712, 513, 314, 112], "600 K": [779, 581, 383, 190], "900 K": [809, 610, 412, 211]}, "seebeck_coefficient_by_axis_microvolt_per_K": {"a": {"300 K": [698, 499, 299, 80], "600 K": [716, 517, 318, 104], "900 K": [734, 535, 336, 130]}, "c": {"300 K": [698, 500, 300, 91], "600 K": [749, 550, 352, 156], "900 K": [777, 578, 380, 180]}}, "conductivity_over_relaxation_time_1e18_per_ohm_m_s": {"300 K": [0.0063, 0.063, 0.62, 5.2], "600 K": [0.005, 0.05, 0.5, 4.5], "900 K": [0.0045, 0.045, 0.45, 4.2]}, "conductivity_over_relaxation_time_by_axis_1e18_per_ohm_m_s": {"a": {"300 K": [0.0014, 0.014, 0.14, 1.2], "600 K": [0.00099, 0.0099, 0.098, 0.8], "900 K": [0.00076, 0.0076, 0.075, 0.62]}, "c": {"300 K": [0.016, 0.16, 1.6, 13], "600 K": [0.013, 0.13, 1.3, 12], "900 K": [0.012, 0.12, 1.2, 11]}}, "fermi_level_below_the_valence_band_top_eV": {"300 K": [-0.17, -0.11, -0.05, 0.04], "600 K": [-0.37, -0.25, -0.12, 0.02], "900 K": [-0.57, -0.39, -0.21, -0.01]}, "conductivity_mass_in_electron_masses": {"300 K": [4.5, 4.5, 4.5, 5.4], "600 K": [5.6, 5.6, 5.7, 6.3], "900 K": [6.2, 6.2, 6.3, 6.6]}, "seebeck_mass_in_electron_masses": {"300 K": [4.9, 4.9, 4.7, 3.2], "600 K": [3.5, 3.5, 3.4, 3.0], "900 K": [2.9, 2.9, 2.9, 2.6]}, "highest_power_factor_over_relaxation_time_1e10_W_per_m_K2_s": {"300 K": 7.4, "600 K": 10, "900 K": 13}, "doping_at_that_power_factor_per_cm3": {"300 K": 3e+20, "600 K": 7e+20, "900 K": 9e+20}, "seebeck_coefficient_at_that_power_factor_microvolt_per_K": {"300 K": 194, "600 K": 185, "900 K": 182}, "gap_of_these_bands_eV": 3.67}, "ground_state": {"method": "r²SCAN", "program": "dft", "energy_above_hull_meV_per_atom": 10, "magnetic_order": "none"}, "notes_on_the_results": {"notes": ["The bands are r²SCAN's, corrected by a fit to HSE06's own levels at 33 k-points. Near the edges the fit misses a point that is left out of it by about 3 meV, on average.", "The bands have a gap of 3.67 eV, against a gap of 3.09 eV in r²SCAN with spin–orbit coupling.", "Within 0.3 eV of their top, the valence bands have maxima at the zone-boundary point k = (0, 0.5, 1) (one valley), at a point near k = (0, 0, 0.56) (one valley, in one spin–orbit branch, 0.11 eV lower) and at a point near k = (0, 0, 0.56) (2 valleys, in one spin–orbit branch, 0.11 eV lower). Here k is in the reciprocal axes of the conventional cell. Valleys with a barrier of under 15 meV between them count as one. Where the coupling parts the spins, a valley that is named for a point may lie beside it. Where two bands cross, the interpolation can make the crossing look like a valley.", "The sums count the calculated bands' states within 1.2 eV of the band edges, with BoltzTraP2's limit on the Fermi function's argument (fd._FD_XMAX) set to 60. For the second set, our script finds the mean squared velocity at each energy in bins of 0.005 meV, on up to eight randomly shifted k-meshes.", "BoltzTraP2 interpolated the bands from 313 k-points that symmetry leaves distinct, and misses further points near the edges by about 1 meV. The crystal's lattice planes lie up to 9.2 Å apart, so each k-point near a band edge was put on a line of 12 across the zone, at right angles to those planes. As a check, the sums were repeated with lines of half as many, with other random shifts. That changes the given tables of Seebeck coefficients and conductivities by 3% or less, with a coefficient's size taken as at least 86 μV/K and at most 500."]}, "run_times": {"this_property": ["r²SCAN+SOC single point with band energies, 4 runs (34 atoms, 3×3×3 k-mesh): from 32 s (bands at 3 k-points) to 4.8 min (bands at 76 k-points) on 16 vCPUs (Intel Xeon), summing to 9.3 min.", "Gaussian-process model of a hybrid's correction to the bands, 3 runs: 2 s each on 4 vCPUs (AMD EPYC), summing to 6 s.", "HSE06+SOC single point with band energies, 4 runs (34 atoms, 9 k-points, light settings): from 5.7 min (bands at 6 k-points) to 13 min (bands at 9 k-points) on 32 vCPUs (Intel Xeon), summing to 37 min.", "r²SCAN+SOC single point with band energies, 3 runs (34 atoms, 3×3×3 k-mesh): from 3.8 min to 9.2 min (both of those: bands at 69 k-points) on 16 vCPUs (Intel Xeon), summing to 21 min.", "BoltzTraP2, band interpolation and Boltzmann transport, 2 runs (34 atoms, 30 bands): 18 s (313 irreducible k-points) and 18 s (228 irreducible k-points) on 4 vCPUs (AMD EPYC).", "BoltzTraP2, band interpolation and search for valleys (34 atoms, 30 bands, 113 irreducible k-points): 3 s on 4 vCPUs (AMD EPYC).", "Together these used 28 vCPU-hours."]}}